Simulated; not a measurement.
{"step": "Mo(CH2CHCHCH2)* → Mo(CH2CHCHCH)* + H*", "face": "Mo(110)", "about": "Part of a network of reactions for the thermal atomic layer deposition of Mo on itself. The slab was cut from the crystal at rev-vdW-DF2's lattice (a = 3.149 Å), and is 6.7 Å thick, with its lowest 50% of atoms held. In rev-vdW-DF2's tests of this slab with Cl, CO and an adatom, a finer k-mesh than the energies' moved an energy of adsorption by up to 0.03 eV (1.5%), a wider cell (where the site was the same) by 0.02 eV (0.8%), and more held layers by 0.02 eV (0.9%), where the percentages are of those energies' mean size. ", "method": "Plane-wave PAW DFT in our DFT code. rev-vdW-DF2 made the structures and vibrations, from starts that learned potentials proposed, and r²SCAN+rVV10, optB88-vdW and RPBE are single points on those structures. optB88-vdW is close kin to rev-vdW-DF2, so their agreement shows little, and RPBE has no dispersion, so it binds large fragments too weakly. A star marks what is adsorbed. Each fragment is alone in its cell on a clean face, where a film that grows is crowded and rough. Energies are electronic, with no zero-point energy unless they say so. The slab is Mo64, with its lowest 32 atoms held, in a cell of 1.12 nm² by 22.5 Å, with a dipole correction. Its k-mesh is 2×2 shifted for structures and 3×3 for energies, which are extrapolated from a Gaussian smearing of 0.2 eV. Each energy had a search for lower electronic states. rev-vdW-DF2's also tested for a magnet, and the other methods have spin only where it found one. Wavenumbers are with the slab held still, so by the reduced mass the stretch of a bond to one of its atoms is too low, by up to about half where that atom is much the lighter. Reactants and products are each at their lowest found, and apart, from runs that aren't among those timed here. Atoms count as bonded within 1.22 times the sum of their covalent radii plus 0.1 Å, and hollows of different stacking aren't told apart.", "search": "The learned potential PET-MAD began 18 scans and 40 guesses with the bonds half made, and refined the lowest, which it also tried at 24 other places. Another learned potential climbed from 32 copies of the lowest tops. DFT tried 4 of the lowest paths, and a lower one may exist. Moves between sites and conformers are taken to be faster than the step. One calculator jumped between all these structures, which is the likely cause of any warning on its trajectory's energy.", "known_errors": ["Against 15 barriers of small molecules on Ru, Rh, Ir and NiAl, derived from measurements (three are those of functionals that match molecular beams, one of them RPBE), the mean absolute error was 0.41 eV (46% of the mean size) in rev-vdW-DF2, 0.50 (55%) in r²SCAN+rVV10, 0.35 (39%) in optB88-vdW and 0.16 (18%) in RPBE. On average rev-vdW-DF2 put the 7 from the gas 0.56 eV (77%) too low, the 5 splittings on the surface 0.29 eV (31%) too low and the 3 recombinations 0.28 eV (22%) too high. In rev-vdW-DF2, 29 differences between them of over 0.2 eV (0.87 on average) were 58% off, and 86% had the right sign. So rev-vdW-DF2 missed our pass mark (0.2 eV and 25%, with differences under 50% off and 85% right in sign). RPBE met it. Trends between faces are barely tested. No measured case had a halogen, a precursor or a large ligand, or was on Mo or a silicide.", "In all 26 whole reactions that were checked against tabulated enthalpies (of metal halides, carbonyls and RuO₄), all four methods put the way from the gaseous precursor to the film too far uphill, by a mean 1.6 to 1.9 eV a molecule (47% to 57% of the mean size). Their spread doesn't show this error, and how it's shared among the steps is unknown.", "A random 162 steps were searched again on PET-MAD alone, about three times as hard and from another seed. In rev-vdW-DF2 its top was over 0.1 eV lower (about 14% of a typical barrier) in 24, and that much higher in 11. Only 10 of the lower ones were converged saddles that lead to the products, and those were at most 0.5 eV lower.", "As a test of the program alone, VASP made r²SCAN+rVV10 single points on the same structures for 1099 steps of smaller fragments without spin. Its barriers differed from our DFT code's by a mean 0.004 eV (0.6% of their mean size), and by at most 0.03."], "outcome": "The top is a saddle that was converged on DFT's forces, with a negative curvature along its mode. DFT relaxations from its two sides gave the structures before and after it. Those could stop at 0.05 eV/Å, so either may be a shelf and no true minimum.", "top_above_the_reactants_eV": {"rev-vdW-DF2": 0.69, "r²SCAN+rVV10": 0.76, "optB88-vdW": 0.7, "RPBE": 0.69, "range": "0.07 eV, 10% of their mean size (0.07 eV without RPBE)"}, "reaction_energy_eV": {"rev-vdW-DF2": -0.32, "r²SCAN+rVV10": -0.36, "optB88-vdW": -0.29, "RPBE": -0.24, "range": "0.12 eV, 40% of their mean size (0.07 eV without RPBE)", "signs": "agree"}, "rates": {"about": "By transition-state theory, at kT/h over the highest in free energy of the top and the two sides, with no tunnelling, diffusion or count of equivalent paths. Where two fragments meet, a constant is per site, and is to be multiplied by both coverages. The adsorbate's atoms vibrate harmonically on a rigid slab, with imaginary modes and those under 50 cm⁻¹ raised to that, which understates the entropy of what is loosely bound.", "°C": [200, 300, 400], "forward": {"rev-vdW-DF2_zero_point_change_to_the_top_eV": -0.12, "rev-vdW-DF2_prefactor_over_the_top_at_300_°C_per_s": "1.2e+13", "log10_rate_constant_per_s": {"rev-vdW-DF2": [6.9, 8.0, 8.9], "r²SCAN+rVV10": [6.2, 7.4, 8.3], "optB88-vdW": [6.8, 8.0, 8.8], "RPBE": [7.0, 8.1, 8.9], "range": [0.8, 0.7, 0.6], "range_without_RPBE": [0.7, 0.6, 0.6]}}, "backward": {"rev-vdW-DF2_zero_point_change_to_the_top_eV": 0.03, "rev-vdW-DF2_prefactor_over_the_top_at_300_°C_per_s": "1.0e+13", "log10_rate_constant_per_s": {"rev-vdW-DF2": [1.8, 3.8, 5.2], "r²SCAN+rVV10": [0.7, 2.9, 4.4], "optB88-vdW": [2.1, 4.0, 5.4], "RPBE": [2.7, 4.6, 5.8], "range": [2.0, 1.7, 1.4], "range_without_RPBE": [1.4, 1.1, 1.0]}}}, "in_rev-vdW-DF2": {"apart": {"Mo(CH2CHCHCH2)*": "Mo to 4 Mo; C to 1 Mo (×2); C to 3 Mo (×2); H to 1 Mo (×2)", "Mo(CH2CHCHCH)*": "Mo to 4 Mo; C to 3 Mo; C to 2 Mo (×2); C to 1 Mo", "H*": "H to 3 Mo"}, "along_the_path": {"before": {"eV_against_the_top_on_the_structures_mesh": -0.54, "parting_C9–H10_Å": 1.14, "bonded": "Mo to 4 Mo; C to 1 Mo (×2); C to 2 Mo; C to 3 Mo; H to 1 Mo"}, "top": {"eV_against_the_top_on_the_structures_mesh": 0.0, "parting_C9–H10_Å": 1.66, "bonded": "Mo to 4 Mo; C to 1 Mo (×2); C to 2 Mo; C to 3 Mo; H to 1 Mo (×2)"}, "after": {"eV_against_the_top_on_the_structures_mesh": -0.94, "parting_C9–H10_Å": 3.08, "bonded": "Mo to 4 Mo; C to 1 Mo (×2); C to 2 Mo; C to 3 Mo; H to 3 Mo; H to 1 Mo"}}, "at_the_top": {"bonds_to_the_slab_Å": {"Mo1–Mo(s)": [2.4, 2.41, 2.78, 2.9], "C2–Mo(s)": [2.27], "C5–Mo(s)": [2.46, 2.49], "C7–Mo(s)": [2.23], "C9–Mo(s)": [2.21, 2.26, 2.31], "H10–Mo(s)": [1.8], "H11–Mo(s)": [2.07]}, "own_bonds_Å": {"Mo1–C2": 2.32, "Mo1–H3": 2.07, "C2–C5": 1.48, "C5–C7": 1.45, "C7–C9": 1.43, "C9–H11": 1.15}, "bader_charge_e": -1.21, "bader_charges_e": {"Mo1": 0.12, "C2": -0.33, "C5": -0.23, "C7": -0.15, "C9": -0.52}, "work_function_eV": {"clean": 4.84, "with_it": 4.09}, "d_band_centre_of_the_bonded_atoms_when_clean_eV": -0.21, "largest_move_of_a_slab_atom_Å": 0.2, "wavenumbers_cm-1": "887i 106 119 146 211 230 252 278 351 407 423 449 522 610 671 741 858 890 958 1028 1077 1120 1163 1201 1294 1339 1366 1604 2464 2547 2943 3019 3028", "structure_Å": "Mo1 0.00 0.00 1.87; C2 1.88 -1.22 2.47; H3 1.49 -0.47 3.23; H4 1.72 -2.23 2.86; C5 3.29 -0.87 2.18; H6 3.57 0.14 2.51; C7 4.35 -1.86 2.28; H8 5.20 -1.66 2.95; C9 4.26 -3.11 1.60; H10 3.13 -4.30 1.84; H11 5.10 -3.80 1.98; Mo(s) -0.89 -1.29 0.04; Mo(s) -1.83 1.31 0.04; Mo(s) 1.83 -1.25 0.19; Mo(s) 0.92 1.29 0.06; Mo(s) 4.54 -1.35 0.12; Mo(s) 5.60 -3.95 -0.02; Mo(s) 2.76 -3.83 0.14"}}, "run_times": ["a search for a fragment's poses with the learned potential PET-MAD (75 atoms): 614 s on 16 vCPUs (AMD EPYC).", "a search for a step's saddles with the learned potential PET-MAD (75 atoms): 1,094 s on 16 vCPUs (Intel Xeon).", "rev-vdW-DF2 search for a saddle and its ends in our DFT code, with the learned potential PET-MAD choosing the steps, 2 runs (75 atoms): 506 to 840 s each on 16 vCPUs (AMD EPYC).", "rev-vdW-DF2 relaxation of a slab in our DFT code (64 atoms): 29 s on 16 vCPUs (AMD EPYC).", "rev-vdW-DF2 single point on a slab in our DFT code, with a search for lower electronic states, 3 runs (64 to 75 atoms): 19 to 242 s each on 16 vCPUs (AMD EPYC).", "r²SCAN+rVV10 single point on a slab in our DFT code, with a search for lower electronic states, 2 runs (64 to 75 atoms): 123 to 409 s each on 16 vCPUs (AMD EPYC, Intel Xeon).", "optB88-vdW single point on a slab in our DFT code, with a search for lower electronic states, 2 runs (64 to 75 atoms): 37 to 94 s each on 16 vCPUs (AMD EPYC, Intel Xeon).", "RPBE single point on a slab in our DFT code, with a search for lower electronic states, 2 runs (64 to 75 atoms): 32 to 122 s each on 16 vCPUs (AMD EPYC, Intel Xeon).", "searches for saddles and their ends with a learned potential, and not DFT (75 atoms): 23 s on one shared H100.", "rev-vdW-DF2 force constants of an adsorbate by finite differences in our DFT code, 2 runs (75 atoms): 1,387 to 1,415 s each on 16 vCPUs (Intel Xeon)."]}